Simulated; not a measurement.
{"formula": "Na3SbS4", "space_group": "P-42_1c", "property": "the optical frequencies, with the atoms that move in each", "method": {"name": "lattice dynamics at Γ, starting from the crystal as relaxed in HSEsol", "program": "our DFT code", "run_in": "HSEsol", "as_run": ["Our DFT code calculated the vibrations at Γ by perturbation theory in HSEsol, for the relaxed crystal. The force constants come from a coarser k-mesh than usual, and are corrected by the change that r²SCAN shows between the two."], "in_general": "The harmonic frequencies at the zone centre of the primitive cell are calculated in the ground state's own method and magnetic order, for a metal or an insulator. They leave out the longitudinal shift, anharmonicity and the rest of the zone, so they can't show that a crystal is stable. Against 15 or more crystals' measurements, r²SCAN's and HSE06's highest frequency was typically 2 or 3% off, more if soft. Our DFT code gives the force constants, or VASP the forces on displaced atoms, from which our own scripts take them. The scripts impose the crystal's symmetry and the acoustic sum rule, and find the modes."}, "notes": ["Our DFT code calculated the vibrations at Γ by perturbation theory in HSEsol, for the relaxed crystal. The force constants come from a coarser k-mesh than usual, and are corrected by the change that r²SCAN shows between the two."], "values": {"lowest_optical_vibration_at_Γ_in_cm⁻¹": 27, "highest_vibration_at_Γ_without_the_longitudinal_shift_in_cm⁻¹": 406}, "structure": {"cell": {"a": 7.08, "c": 7.233}, "sites": [["Na", "2a", 0, 0, 0], ["Na", "4d", 0, 0.5, 0.0695], ["Sb", "2b", 0, 0, 0.5], ["S", "8e", 0.172, 0.2078, 0.3166]], "relaxed_in": "HSEsol", "starting_structure": "a measured one from the Crystallography Open Database"}, "notes_on_the_results": {"notes": ["Optical vibrations at Γ in cm⁻¹, each with the element that has the largest share of its kinetic energy: 27 (×2, 61% Na), 61 (×2, 81% Na), 65 (86% Na), 71 (84% Na), 75 (57% Sb), 75 (×2, 47% Sb), 101 (×2, 60% S), 113 (×2, 82% S), 118 (86% S), 121 (60% S), 130 (×2, 83% Na), 135 (84% Na), 142 (×2, 90% Na), 144 (50% S), 147 (85% Na), 152 (72% Na), 160 (×2, 47% Na), 160 (99% S), 166 (78% S), 176 (92% S), 179 (×2, 86% Na), 180 (90% S), 194 (93% S), 195 (71% S), 197 (×2, 59% S), 212 (×2, 69% S), 375 (100% S), 377 (100% S), 393 (78% S), 394 (×2, 77% S), 405 (73% S), 406 (×2, 72% S). In a polar crystal these are the transverse frequencies.", "Each element's frequency in cm⁻¹, if one of its atoms moved in every primitive cell, all in step, with the other atoms held, as a root mean square over sites and directions: Na 133, Sb 217 and S 240. The root mean square of all the frequencies at Γ, with the three acoustic ones as zero, is 203 cm⁻¹."]}, "run_times": {"this_calculation": ["Our DFT code, HSEsol DFPT Γ-point phonons with their ground state (16 atoms, 3×3×3 k-mesh): 8.9 min on 32 vCPUs (AMD EPYC).", "Our DFT code, r²SCAN DFPT Γ-point phonons with their ground state, 2 runs (16 atoms): 31 s (3×3×3 k-mesh) and 50 s (48 k-points) on 16 vCPUs.", "Together these used 5.1 vCPU-hours."]}}